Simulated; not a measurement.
{"formula": "Na4EuSi2Se6", "space_group": "C2", "property": "magnetic ordering temperature, exchange couplings and magnons", "method": {"name": "r²SCAN+U (U = 5.4 eV on Eu) linear response, with a classical Monte Carlo", "program": "The DFT code and UppASD 6.0.2", "known_error": "It gave 0.5 to 2.9 times the measured one, and came within a quarter for none."}, "notes": ["These values belong to the calculated collinear order, which may well not be the real one, and another order would have others.", "The spins are turned slightly, with all the electrons free to relax, and the energy is mapped on E = −Σ J e·e over pairs of unit vectors, so a positive J favours parallel spins.", "The model leaves out anisotropy, which can hold a collinear order against a small gain.", "The Curie–Weiss temperature is much rougher than an ordering temperature, and can have the wrong sign where couplings compete.", "A coupling's neighbours are the number of such pairs that an atom of its first site has, on average.", "With the same couplings, quantum spins S would have mean-field and Curie–Weiss temperatures (S + 1)/S times as large as these classical ones.", "The model leaves out the spins' dipolar energy, which matters where they order at a few kelvin.", "With a U the couplings and magnons may still be too strong. Classical spins order too low, which can hide that in the temperature.", "The remaining notes are on the crystal's structure and ground state.", "r²SCAN can make the volume of a compound of divalent Eu 5% too small.", "r²SCAN puts europium's filled 4f states too high, so the real gap may be much wider than r²SCAN's.", "r²SCAN+rVV10 can choose the wrong magnetic order, or give one to a crystal that really has none."], "caution": "Some of these results are doubtful; see the notes after them.", "structure": {"cell": {"a": 7.035, "b": 12.141, "c": 7.861, "beta": 107.37}, "sites": [["Na", "2a", 0, 0, 0], ["Na", "2a", 0, 0.3259, 0], ["Na", "2a", 0, 0.674, 0], ["Na", "2b", 0, 0.1662, 0.5], ["Eu", "2b", 0, 0.8343, 0.5], ["Si", "4c", 0.0503, 0.5001, 0.6552], ["Se", "4c", 0.2271, 0.501, 0.2518], ["Se", "4c", 0.2381, 0.655, 0.7478], ["Se", "4c", 0.2357, 0.3444, 0.7473]], "relaxed_in": "r²SCAN+rVV10", "starting_structure": "a calculated one from the Alexandria database"}, "values": {"curie_temperature_K": null, "mean_field_temperature_K": null, "curie_weiss_temperature_K": 0.015, "model_keeps_the_order": false, "magnon_bandwidth_meV": null, "mean_spins_with_what_they_induce_μB": {"Eu": 7.0}, "chief_couplings": [{"pair": "Eu–Eu", "distance_Å": 7.02, "neighbours": 4, "J_meV": 0.01}, {"pair": "Eu–Eu", "distance_Å": 8.85, "neighbours": 2, "J_meV": -0.01}]}, "ground_state": {"method": "r²SCAN+rVV10", "program": "dft", "energy_above_hull_meV_per_atom": 0, "magnetic_order": "ferromagnetic", "kind_of_order_is_decided_in_this_method": false}, "notes_on_the_results": {"notes": ["Europium's couplings are weak, so they can be sensitive to the PAW data, to the U, and to the orbitals on which that acts, which here are orthogonalised pseudo-atomic ones.", "In this calculation it is an insulator.", "All of one atom's couplings add up to: Eu 0.00 meV. The model fades them out between 7 and 14 Å, and each sum is of the faded ones, though the chief couplings are given whole. Couplings that aren't listed change these sums markedly.", "Cooled in UppASD, the model ends in another collinear order, 0.03 meV per spin below this order. That gain is 94.2% of the cooled state's energy. In that state the Eu–Eu pairs at 8.85 Å that are parallel in this order have a mean cosine of −1.00, and the Eu–Eu pairs at 9.72 Å that are parallel in this order have a mean cosine of −1.00.", "In a classical Monte Carlo (UppASD) the cooled state orders at 0.20 K, against 0.25 K in mean field. Since that state isn't the collinear order that was calculated, neither of its temperatures is given as a value. Couplings from small turns may not hold so far from the calculated order, so they suggest only that turning some spins would lower it. The order's stiffness depends on distant couplings, which fade out of the model between 7 and 14 Å, so the Monte Carlo's figure is rough.", "The response is on a k-mesh of 63 points, with a smearing of 0.05 eV.", "The remaining notes are on the crystal's structure and ground state.", "The magnetic order is undecided, since the lowest states are too close to rank with confidence. The spins lie 7.0 Å or more apart and hardly couple, so they would be paramagnetic at all but the lowest temperatures."]}, "run_times": {"this_property": ["r²SCAN+U single point (13 atoms, 48 k-points, spin-polarised, light settings): 27 s on 4 vCPUs (Intel Xeon).", "r²SCAN+U single point with exchange couplings (13 atoms, 63 k-points, spin-polarised): 4.8 min on 16 vCPUs (Intel Xeon).", "UppASD, classical Heisenberg Monte Carlo temperature scan with the model's ground state (1 spin and 16 couplings per cell, supercells of some thousands of spins): 75 s on 2 vCPUs (AMD EPYC).", "Together these used 81 vCPU-minutes."]}}